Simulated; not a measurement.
{"formula": "La2AgCuO2Te2", "space_group": "P-4m2", "property": "spin–orbit splittings at the band edges", "method": {"name": "r²SCAN with spin–orbit coupling", "program": "dft", "known_error": "In our tests on 11 semiconductors with no atom heavier than tellurium, r²SCAN's split-off energies were typically 5% under the measured ones (in Carrier and Wei, arXiv:cond-mat/0403409), while its gaps are usually too narrow, and its spin splittings have had only one test against measurement (Sakano et al., arXiv:1205.3005)."}, "notes": ["The bands, and so the gap, were made self-consistent with spin–orbit coupling, with no atom moved.", "Coordinates of k are in the reciprocal axes of the conventional cell.", "The remaining notes are on the crystal's structure and ground state.", "r²SCAN puts Cu's and Ag's filled d levels too high, so such a compound's gap is typically 0.6 to 1.1 eV too narrow, and can close.", "With spin–orbit coupling a gap in r²SCAN is usually too narrow, so it needn't be nearer the real one than the gap without."], "values": {"r²SCAN_gap_without_the_coupling_eV": 1.91, "r²SCAN_gap_with_the_coupling_eV": 1.68, "valence_top_at": "Γ", "conduction_bottom_at": "near k = (0.5, 0.33, 0)", "valence_spin_splitting_meV": 0, "valence_spin_splitting_coefficient_α_eV_Å": "under 0.05", "conduction_spin_splitting_meV": 65}, "structure": {"cell": {"a": 4.21, "c": 9.703}, "sites": [["Ag", "1a", 0, 0, 0], ["La", "2g", 0, 0.5, 0.3793], ["Cu", "1b", 0.5, 0.5, 0], ["O", "1c", 0.5, 0.5, 0.5], ["O", "1d", 0, 0, 0.5], ["Te", "2g", 0, 0.5, 0.8127]], "relaxed_in": "r²SCAN", "starting_structure": "a calculated one from the Open Quantum Materials Database"}, "ground_state": {"method": "r²SCAN", "program": "dft", "energy_above_hull_meV_per_atom": 29, "magnetic_order": "none"}, "notes_on_the_results": {"notes": ["Without the coupling, neither edge is a threefold level that lies clear of the other bands, so no split-off energy is given.", "Spins at the valence edge: the band's two branches lie within 1 meV of each other. Near Γ they have no splitting that is linear in k, or one with a coefficient under 0.05 eV Å. The fit gives about 0.005, which is too small to be resolved here.", "Spins at the conduction edge: the band's two branches lie 65 meV apart. The edge is a valley away from the k-points at which time reversal makes them meet, so it has no linear coefficient. Of such points the band comes nearest to the edge at Γ, 72 meV higher, near which its branches part by 2αk, with α of 0.07 eV Å across [0 0 1] and next to nothing along it."]}, "run_times": {"this_property": ["r²SCAN+SOC single point with band energies (8 atoms, 64 k-points, with a search for the band edges over many further k-points): 29 s on 16 vCPUs (AMD EPYC)."]}}